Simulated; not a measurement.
{"material": "amorphous Al₀.₈Sc₀.₂O₁.₀₉N₀.₂₇ on GaN", "family": "amorphous insulators on GaN and silicon carbide", "design": {"channel": "GaN", "host": "Al", "guest": "Sc", "share": 0.2, "nitrogen": 0.2}, "what": "one periodic stack of amorphous Al₀.₈Sc₀.₂O₁.₀₉N₀.₂₇ and GaN(0001), with two interfaces", "formula": "Al44Ga120Sc11H18N137O66", "method": "Quenched from the melt with the learned potential PET-MAD, and partly relaxed in r²SCAN with the channel's inner planes held. The barriers use this stack's line-up, HSE06 edges for the channel, and dielectric-dependent PBE0 edges for the vibrating glass. The channel is two mirrored halves, whose backs are capped with hydrogen and face each other across a gap.", "check_against_measurements": {"summary": "Barriers for holes were compared with 18 photoemission values from three groups, mostly of simple oxides on GaN. A change of insulator within one group's values was 0.63 eV off, against 1.03 eV for predicting no change, but among the metal oxides alone it was hardly better than predicting no change. Barriers for electrons failed the same check (1.6 eV off, no better than no change), and oxynitrides, the interface's own dipole and the other properties are unchecked.", "properties": {"barrier for holes": {"bar": "missed, with an error in a change of 0.63 eV, where 0.5 was allowed and predicting no change gives 1.03", "least_change_taken_as_resolved": "0.65 eV"}}, "failed": {"barrier for electrons": "an error in a change of 1.63 eV, against a bar of 0.50 and 1.60 for predicting no change"}}, "known_limit": "Against 12 measured cases on GaN and SiC, ten of this method's conduction edges were within about 0.8 eV, as often high as low. MgO's was about 3 eV too low, and that of an oxide of Al and Ti 1.5 eV too high. So a change in the barrier for electrons between insulators was no better than predicting none.", "caveats": ["By our own rule, a cell is partly crystallised if its cations' strongest Bragg peak is over half a perfect crystal's. Glassy ones have 0.15 to 0.4 of it, and some lie between.", "The hybrid's gaps of these glasses can miss those of real films by about 2 eV either way. Silica's is 9.9 eV against a measured 8.9 (Afanas'ev and Stesmans, 2000), and MgO's barriers on GaN are 2.3 eV for holes and 0.1 for electrons, against a measured 1.2 and 2.8 (Supardan and colleagues, 2019)."], "against_photoemission": "This very pair wasn't compared. In the check's Al₂O₃ on GaN, the insulator's conduction edge over the channel's valence edge is 0.13 eV above the median of 3 series of measurements (whose values span 0.8 eV), and the barrier for holes is within 0.1 eV of the median of 2 series of measurements (whose values span 0.8 eV). Nitrogen moves the valence edge, and this design may miss by another amount.", "quench_ps": 13.8, "partly_crystallised": false, "strongest_bragg_peak_of_the_cations": 0.294, "barriers_ev": {"electrons": 1.86, "holes": 0.637}, "r2scan_gap_at_one_k_point_ev": 0.501, "largest_force_left_ev_angstrom": 0.064, "structure_from_learned_potential": {"lattice_angstrom": [[9.567, 5.524, 0.0], [-9.567, 5.524, 0.0], [0.0, 0.0, 45.452]], "sites_fractional": [["Ga", 0.0026, 0.4969, 0.6169], ["Ga", 0.1672, 0.8284, 0.6175], ["Ga", 0.9996, 0.9989, 0.6172], ["Ga", 0.1641, 0.3279, 0.6162], ["Ga", 0.3346, 0.6636, 0.6167], ["Ga", 0.3384, 0.1626, 0.6154], ["Ga", 0.5008, 0.4977, 0.6172], ["Ga", 0.6679, 0.8313, 0.618], ["Ga", 0.4995, 0.9964, 0.6147], ["Ga", 0.6699, 0.3317, 0.6176], ["Ga", 0.8354, 0.6694, 0.6176], ["Ga", 0.8297, 0.1614, 0.6171], ["N", 0.1681, 0.6635, 0.6028], ["N", 0.3311, 0.9931, 0.6024], ["N", 0.1691, 0.1634, 0.6035], ["N", 0.3325, 0.4954, 0.6036], ["N", 0.5016, 0.8296, 0.603], ["N", 0.5043, 0.3336, 0.6029], ["N", 0.6662, 0.6653, 0.6034], ["N", 0.8323, 0.9971, 0.6028], ["N", 0.6668, 0.1655, 0.6028], ["N", 0.8357, 0.4999, 0.6039], ["N", 0.004, 0.8347, 0.6034], ["N", 0.9973, 0.3282, 0.6033], ["Ga", 0.1669, 0.6665, 0.56], ["Ga", 0.3324, 0.9985, 0.5596], ["Ga", 0.1667, 0.1659, 0.5601], ["Ga", 0.3335, 0.4996, 0.5602], ["Ga", 0.5006, 0.8325, 0.56], ["Ga", 0.5012, 0.334, 0.56], ["Ga", 0.6668, 0.6668, 0.5603], ["Ga", 0.8329, 0.9994, 0.5601], ["Ga", 0.6672, 0.1672, 0.5598], ["Ga", 0.8336, 0.5001, 0.5605], ["Ga", 0.0008, 0.8336, 0.5603], ["Ga", 0.9993, 0.3327, 0.5601], ["N", 0.0, 0.5, 0.5461], ["N", 0.1667, 0.8333, 0.5461], ["N", 0.0, 0.0, 0.5461], ["N", 0.1667, 0.3333, 0.5461], ["N", 0.3333, 0.6667, 0.5461], ["N", 0.3333, 0.1667, 0.5461], ["N", 0.5, 0.5, 0.5461], ["N", 0.6667, 0.8333, 0.5461], ["N", 0.5, 0.0, 0.5461], ["N", 0.6667, 0.3333, 0.5461], ["N", 0.8333, 0.6667, 0.5461], ["N", 0.8333, 0.1667, 0.5461], ["Ga", 0.0, 0.5, 0.503], ["Ga", 0.1667, 0.8333, 0.503], ["Ga", 0.0, 0.0, 0.503], ["Ga", 0.1667, 0.3333, 0.503], ["Ga", 0.3333, 0.6667, 0.503], ["Ga", 0.3333, 0.1667, 0.503], ["Ga", 0.5, 0.5, 0.503], ["Ga", 0.6667, 0.8333, 0.503], ["Ga", 0.5, 0.0, 0.503], ["Ga", 0.6667, 0.3333, 0.503], ["Ga", 0.8333, 0.6667, 0.503], ["Ga", 0.8333, 0.1667, 0.503], ["N", 0.1667, 0.6667, 0.4889], ["N", 0.3333, 1.0, 0.4889], ["N", 0.1667, 0.1667, 0.4889], ["N", 0.3333, 0.5, 0.4889], ["N", 0.5, 0.8333, 0.4889], ["N", 0.5, 0.3333, 0.4889], ["N", 0.6667, 0.6667, 0.4889], ["N", 0.8333, 1.0, 0.4889], ["N", 0.6667, 0.1667, 0.4889], ["N", 0.8333, 0.5, 0.4889], ["N", 0.0, 0.8333, 0.4889], ["N", 1.0, 0.3333, 0.4889], ["Ga", 0.1667, 0.6667, 0.4459], ["Ga", 0.3333, 1.0, 0.4459], ["Ga", 0.1667, 0.1667, 0.4459], ["Ga", 0.3333, 0.5, 0.4459], ["Ga", 0.5, 0.8333, 0.4459], ["Ga", 0.5, 0.3333, 0.4459], ["Ga", 0.6667, 0.6667, 0.4459], ["Ga", 0.8333, 1.0, 0.4459], ["Ga", 0.6667, 0.1667, 0.4459], ["Ga", 0.8333, 0.5, 0.4459], ["Ga", 0.0, 0.8333, 0.4459], ["Ga", 1.0, 0.3333, 0.4459], ["N", 0.0, 0.5, 0.4318], ["N", 0.1667, 0.8333, 0.4318], ["N", 0.0, 0.0, 0.4318], ["N", 0.1667, 0.3333, 0.4318], ["N", 0.3333, 0.6667, 0.4318], ["N", 0.3333, 0.1667, 0.4318], ["N", 0.5, 0.5, 0.4318], ["N", 0.6667, 0.8333, 0.4318], ["N", 0.5, 0.0, 0.4318], ["N", 0.6667, 0.3333, 0.4318], ["N", 0.8333, 0.6667, 0.4318], ["N", 0.8333, 0.1667, 0.4318], ["Ga", 0.0, 0.5, 0.3887], ["Ga", 0.1667, 0.8333, 0.3887], ["Ga", 0.0, 0.0, 0.3887], ["Ga", 0.1667, 0.3333, 0.3887], ["Ga", 0.3333, 0.6667, 0.3887], ["Ga", 0.3333, 0.1667, 0.3887], ["Ga", 0.5, 0.5, 0.3887], ["Ga", 0.6667, 0.8333, 0.3887], ["Ga", 0.5, 0.0, 0.3887], ["Ga", 0.6667, 0.3333, 0.3887], ["Ga", 0.8333, 0.6667, 0.3887], ["Ga", 0.8333, 0.1667, 0.3887], ["N", 0.1667, 0.6667, 0.3747], ["N", 0.3333, 1.0, 0.3747], ["N", 0.1667, 0.1667, 0.3747], ["N", 0.3333, 0.5, 0.3747], ["N", 0.5, 0.8333, 0.3747], ["N", 0.5, 0.3333, 0.3747], ["N", 0.6667, 0.6667, 0.3747], ["N", 0.8333, 1.0, 0.3747], ["N", 0.6667, 0.1667, 0.3747], ["N", 0.8333, 0.5, 0.3747], ["N", 0.0, 0.8333, 0.3747], ["N", 1.0, 0.3333, 0.3747], ["H", 0.3333, 1.0, 0.3522], ["H", 0.1667, 0.1667, 0.3522], ["H", 0.3333, 0.5, 0.3522], ["H", 0.5, 0.8333, 0.3522], ["H", 0.6667, 0.6667, 0.3522], ["H", 0.6667, 0.1667, 0.3522], ["H", 0.8333, 0.5, 0.3522], ["H", 0.0, 0.8333, 0.3522], ["H", 1.0, 0.3333, 0.3522], ["Ga", 0.0078, 0.5086, 0.9987], ["Ga", 0.1681, 0.84, 0.9991], ["Ga", 0.0037, 0.0044, 0.001], ["Ga", 0.1673, 0.3362, 0.0015], ["Ga", 0.339, 0.6707, 0.0035], ["Ga", 0.3387, 0.1733, 0.0011], ["Ga", 0.502, 0.5023, 0.0021], ["Ga", 0.6705, 0.8403, 0.0001], ["Ga", 0.5018, 0.0035, 0.9991], ["Ga", 0.6668, 0.3358, 0.9961], ["Ga", 0.8302, 0.6707, 0.9992], ["Ga", 0.8381, 0.1753, 0.9975], ["N", 0.1706, 0.6725, 0.0141], ["N", 0.3372, 0.0055, 0.0142], ["N", 0.1709, 0.1717, 0.0147], ["N", 0.3356, 0.5021, 0.0154], ["N", 0.5033, 0.8394, 0.0148], ["N", 0.5057, 0.3375, 0.0143], ["N", 0.6666, 0.6701, 0.0146], ["N", 0.8388, 0.0103, 0.0137], ["N", 0.6705, 0.1721, 0.0123], ["N", 0.836, 0.5035, 0.0115], ["N", 0.9976, 0.8338, 0.014], ["N", 0.0008, 0.3396, 0.0134], ["Ga", 0.1664, 0.6674, 0.0572], ["Ga", 0.3341, 0.0004, 0.057], ["Ga", 0.1674, 0.1671, 0.0575], ["Ga", 0.3337, 0.4999, 0.0581], ["Ga", 0.5012, 0.835, 0.0575], ["Ga", 0.5014, 0.3335, 0.0572], ["Ga", 0.6672, 0.6674, 0.0574], ["Ga", 0.8343, 0.002, 0.0568], ["Ga", 0.6676, 0.1678, 0.056], ["Ga", 0.8333, 0.5, 0.0559], ["Ga", 0.9996, 0.8329, 0.057], ["Ga", 0.9992, 0.3338, 0.0568], ["N", 0.0, 0.5, 0.0712], ["N", 0.1667, 0.8333, 0.0712], ["N", 0.0, 0.0, 0.0712], ["N", 0.1667, 0.3333, 0.0712], ["N", 0.3333, 0.6667, 0.0712], ["N", 0.3333, 0.1667, 0.0712], ["N", 0.5, 0.5, 0.0712], ["N", 0.6667, 0.8333, 0.0712], ["N", 0.5, 0.0, 0.0712], ["N", 0.6667, 0.3333, 0.0712], ["N", 0.8333, 0.6667, 0.0712], ["N", 0.8333, 0.1667, 0.0712], ["Ga", 0.0, 0.5, 0.1143], ["Ga", 0.1667, 0.8333, 0.1143], ["Ga", 0.0, 0.0, 0.1143], ["Ga", 0.1667, 0.3333, 0.1143], ["Ga", 0.3333, 0.6667, 0.1143], ["Ga", 0.3333, 0.1667, 0.1143], ["Ga", 0.5, 0.5, 0.1143], ["Ga", 0.6667, 0.8333, 0.1143], ["Ga", 0.5, 0.0, 0.1143], ["Ga", 0.6667, 0.3333, 0.1143], ["Ga", 0.8333, 0.6667, 0.1143], ["Ga", 0.8333, 0.1667, 0.1143], ["N", 0.1667, 0.6667, 0.1284], ["N", 0.3333, 1.0, 0.1284], ["N", 0.1667, 0.1667, 0.1284], ["N", 0.3333, 0.5, 0.1284], ["N", 0.5, 0.8333, 0.1284], ["N", 0.5, 0.3333, 0.1284], ["N", 0.6667, 0.6667, 0.1284], ["N", 0.8333, 1.0, 0.1284], ["N", 0.6667, 0.1667, 0.1284], ["N", 0.8333, 0.5, 0.1284], ["N", 0.0, 0.8333, 0.1284], ["N", 1.0, 0.3333, 0.1284], ["Ga", 0.1667, 0.6667, 0.1714], ["Ga", 0.3333, 1.0, 0.1714], ["Ga", 0.1667, 0.1667, 0.1714], ["Ga", 0.3333, 0.5, 0.1714], ["Ga", 0.5, 0.8333, 0.1714], ["Ga", 0.5, 0.3333, 0.1714], ["Ga", 0.6667, 0.6667, 0.1714], ["Ga", 0.8333, 1.0, 0.1714], ["Ga", 0.6667, 0.1667, 0.1714], ["Ga", 0.8333, 0.5, 0.1714], ["Ga", 0.0, 0.8333, 0.1714], ["Ga", 1.0, 0.3333, 0.1714], ["N", 0.0, 0.5, 0.1855], ["N", 0.1667, 0.8333, 0.1855], ["N", 0.0, 0.0, 0.1855], ["N", 0.1667, 0.3333, 0.1855], ["N", 0.3333, 0.6667, 0.1855], ["N", 0.3333, 0.1667, 0.1855], ["N", 0.5, 0.5, 0.1855], ["N", 0.6667, 0.8333, 0.1855], ["N", 0.5, 0.0, 0.1855], ["N", 0.6667, 0.3333, 0.1855], ["N", 0.8333, 0.6667, 0.1855], ["N", 0.8333, 0.1667, 0.1855], ["Ga", 0.0, 0.5, 0.2286], ["Ga", 0.1667, 0.8333, 0.2286], ["Ga", 0.0, 0.0, 0.2286], ["Ga", 0.1667, 0.3333, 0.2286], ["Ga", 0.3333, 0.6667, 0.2286], ["Ga", 0.3333, 0.1667, 0.2286], ["Ga", 0.5, 0.5, 0.2286], ["Ga", 0.6667, 0.8333, 0.2286], ["Ga", 0.5, 0.0, 0.2286], ["Ga", 0.6667, 0.3333, 0.2286], ["Ga", 0.8333, 0.6667, 0.2286], ["Ga", 0.8333, 0.1667, 0.2286], ["N", 0.1667, 0.6667, 0.2426], ["N", 0.3333, 1.0, 0.2426], ["N", 0.1667, 0.1667, 0.2426], ["N", 0.3333, 0.5, 0.2426], ["N", 0.5, 0.8333, 0.2426], ["N", 0.5, 0.3333, 0.2426], ["N", 0.6667, 0.6667, 0.2426], ["N", 0.8333, 1.0, 0.2426], ["N", 0.6667, 0.1667, 0.2426], ["N", 0.8333, 0.5, 0.2426], ["N", 0.0, 0.8333, 0.2426], ["N", 1.0, 0.3333, 0.2426], ["H", 0.3333, 1.0, 0.2651], ["H", 0.1667, 0.1667, 0.2651], ["H", 0.3333, 0.5, 0.2651], ["H", 0.5, 0.8333, 0.2651], ["H", 0.6667, 0.6667, 0.2651], ["H", 0.6667, 0.1667, 0.2651], ["H", 0.8333, 0.5, 0.2651], ["H", 0.0, 0.8333, 0.2651], ["H", 1.0, 0.3333, 0.2651], ["Sc", 0.8161, 0.3178, 0.6939], ["O", 0.8792, 0.1927, 0.7546], ["O", 0.7998, 0.6485, 0.7473], ["O", 0.6734, 0.8395, 0.66], ["O", 0.7577, 0.9795, 0.8081], ["O", 0.9963, 0.3115, 0.6983], ["Al", 0.5027, 0.7824, 0.7651], ["Al", 0.5785, 0.6792, 0.8755], ["O", 0.6568, 0.7561, 0.77], ["Al", 0.7154, 0.1999, 0.7627], ["O", 0.0362, 0.4605, 0.8951], ["O", 0.0302, 0.0176, 0.9607], ["O", 0.5002, 0.9948, 0.6554], ["O", 0.8769, 0.5341, 0.7002], ["Sc", 0.0433, 0.3297, 0.9262], ["Al", 0.6705, 0.0353, 0.8752], ["O", 0.0177, 0.5053, 0.6582], ["O", 0.1748, 0.2561, 0.7559], ["O", 0.153, 0.8178, 0.8089], ["O", 0.5598, 0.1042, 0.8923], ["Al", 0.2047, 0.8376, 0.7711], ["O", 0.1451, 0.6928, 0.8622], ["Al", 0.3478, 0.5775, 0.8225], ["Al", 0.1946, 0.6444, 0.7407], ["Sc", 0.5174, 0.8412, 0.9337], ["O", 0.8712, 0.7829, 0.8131], ["Al", 0.1061, 0.0926, 0.8857], ["O", 0.3392, 0.4165, 0.8077], ["N", 0.4765, 0.3729, 0.9025], ["O", 0.1948, 0.6381, 0.7016], ["O", 0.5009, 0.2867, 0.7018], ["N", 0.8485, 0.6856, 0.6588], ["O", 0.7628, 0.2442, 0.8011], ["Sc", 0.8445, 0.5195, 0.9381], ["O", 0.1774, 0.1361, 0.7007], ["O", 0.5231, 0.1314, 0.7533], ["Al", 0.3209, 0.8064, 0.6793], ["O", 0.5514, 0.0105, 0.8404], ["N", 0.3037, 0.7631, 0.9116], ["Al", 0.7837, 0.618, 0.8284], ["Al", 0.1834, 0.016, 0.9475], ["N", 0.1784, 0.8522, 0.958], ["Al", 0.6308, 0.4243, 0.8792], ["N", 0.6809, 0.8468, 0.9598], ["O", 0.1696, 0.4781, 0.7534], ["O", 0.6286, 0.851, 0.8626], ["Al", 0.6228, 0.619, 0.7445], ["O", 0.26, 0.4479, 0.9111], ["Al", 0.4862, 0.3342, 0.9414], ["O", 0.6943, 0.0044, 0.913], ["O", 0.7824, 0.4379, 0.8977], ["Al", 0.9971, 0.6563, 0.6736], ["O", 0.3369, 0.6636, 0.6577], ["Al", 0.1477, 0.4661, 0.6817], ["N", 0.751, 0.355, 0.7404], ["Al", 0.5574, 0.3007, 0.7391], ["O", 0.1662, 0.7969, 0.6592], ["Al", 0.8742, 0.5415, 0.7407], ["N", 0.6538, 0.3371, 0.9536], ["Al", 0.9766, 0.1555, 0.6776], ["O", 0.188, 0.565, 0.8162], ["Sc", 0.6531, 0.1596, 0.933], ["O", 0.9728, 0.0054, 0.6577], ["Al", 0.6526, 0.9871, 0.6775], ["Sc", 0.2421, 0.5998, 0.884], ["O", 0.832, 0.8378, 0.9126], ["O", 0.3369, 0.6601, 0.9611], ["O", 0.209, 0.248, 0.8622], ["O", 0.3387, 0.97, 0.7018], ["Al", 0.1537, 0.957, 0.8316], ["O", 0.6306, 0.1186, 0.7001], ["Al", 0.9633, 0.8087, 0.7438], ["Al", 0.3471, 0.3995, 0.8831], ["O", 0.0147, 0.1523, 0.9078], ["O", 0.4728, 0.7434, 0.8055], ["O", 0.6353, 0.9695, 0.7502], ["Al", 0.4905, 0.4183, 0.7929], ["Sc", 0.2006, 0.8571, 0.892], ["O", 0.9993, 0.8467, 0.7045], ["Al", 0.4829, 0.1094, 0.8578], ["N", 0.0516, 0.6831, 0.7519], ["O", 0.1749, 0.9669, 0.7501], ["Al", 0.0531, 0.3077, 0.7681], ["N", 0.5892, 0.295, 0.849], ["Al", 0.3143, 0.4377, 0.7416], ["O", 0.7875, 0.646, 0.9575], ["Al", 0.505, 0.1523, 0.6765], ["Sc", 0.6799, 0.5143, 0.6795], ["Al", 0.8504, 0.163, 0.8205], ["O", 0.339, 0.1786, 0.9592], ["O", 0.9775, 0.696, 0.8992], ["O", 0.8298, 0.0006, 0.7021], ["Al", 0.187, 0.2515, 0.8224], ["O", 0.6558, 0.6583, 0.7047], ["Sc", 0.4789, 0.6549, 0.6898], ["Al", 0.731, 0.3667, 0.8222], ["N", 0.7159, 0.629, 0.8662], ["Al", 0.8844, 0.7741, 0.8832], ["O", 0.189, 0.0296, 0.9093], ["O", 0.8575, 0.1971, 0.9544], ["O", 0.0281, 0.9281, 0.8634], ["Al", 0.121, 0.0814, 0.7691], ["N", 0.6618, 0.4731, 0.8042], ["O", 0.4733, 0.4784, 0.9604], ["O", 0.5009, 0.4927, 0.6588], ["Al", 0.3369, 0.5037, 0.9466], ["O", 0.4905, 0.8487, 0.699], ["N", 0.485, 0.4205, 0.7523], ["Al", 0.8188, 0.0174, 0.7412], ["O", 0.4483, 0.6315, 0.7398], ["N", 0.176, 0.0961, 0.807], ["O", 0.5217, 0.0026, 0.9582], ["Al", 0.8514, 0.8475, 0.6785], ["Al", 0.2027, 0.7084, 0.9465], ["O", 0.2973, 0.9997, 0.8564], ["O", 0.0314, 0.2552, 0.8069], ["O", 0.8154, 0.1423, 0.6585], ["Al", 0.5908, 0.8878, 0.8272], ["Al", 0.1833, 0.9859, 0.7087], ["O", 0.5478, 0.6753, 0.9148], ["Sc", 0.3263, 0.2948, 0.6804], ["O", 0.1451, 0.3118, 0.6574], ["N", 0.931, 0.9553, 0.7594], ["N", 0.3487, 0.8152, 0.755], ["Al", 0.6986, 0.7202, 0.9381], ["O", 0.826, 0.1553, 0.8576], ["O", 0.2989, 0.4524, 0.7014], ["N", 0.3974, 0.5642, 0.8605], ["O", 0.1765, 0.3689, 0.9616], ["Al", 0.4812, 0.974, 0.7302], ["Sc", 0.8596, 0.0097, 0.9367], ["O", 0.0329, 0.5432, 0.9561], ["O", 0.3699, 0.165, 0.6551], ["Al", 0.0906, 0.643, 0.8254], ["Al", 0.8114, 0.8655, 0.7909], ["O", 0.671, 0.3214, 0.6595], ["Al", 0.9489, 0.5411, 0.8772], ["N", 0.8995, 0.5322, 0.8363]]}, "structure_after_r2scan": {"lattice_angstrom": [[9.567, 5.524, 0.0], [-9.567, 5.524, 0.0], [0.0, 0.0, 45.452]], "sites_fractional": [["Ga", 0.0003, 0.4953, 0.6173], ["Ga", 0.165, 0.8262, 0.6182], ["Ga", 0.9987, 0.9988, 0.6173], ["Ga", 0.1619, 0.3265, 0.6168], ["Ga", 0.3317, 0.661, 0.6175], ["Ga", 0.3371, 0.161, 0.6158], ["Ga", 0.4979, 0.4953, 0.6177], ["Ga", 0.6658, 0.8296, 0.6185], ["Ga", 0.4978, 0.995, 0.6148], ["Ga", 0.6684, 0.3303, 0.6177], ["Ga", 0.8322, 0.6682, 0.6182], ["Ga", 0.827, 0.1595, 0.617], ["N", 0.1662, 0.662, 0.603], ["N", 0.3289, 0.991, 0.6026], ["N", 0.1684, 0.1631, 0.6037], ["N", 0.3302, 0.4937, 0.6037], ["N", 0.4991, 0.8274, 0.6034], ["N", 0.5028, 0.332, 0.603], ["N", 0.6636, 0.6636, 0.6036], ["N", 0.8308, 0.9956, 0.6028], ["N", 0.665, 0.1642, 0.6025], ["N", 0.8341, 0.4993, 0.6041], ["N", 0.0024, 0.8336, 0.6038], ["N", 0.9953, 0.3269, 0.6034], ["Ga", 0.1668, 0.6664, 0.5603], ["Ga", 0.332, 0.9982, 0.5598], ["Ga", 0.1667, 0.1661, 0.5603], ["Ga", 0.3332, 0.4994, 0.5604], ["Ga", 0.5003, 0.832, 0.5603], ["Ga", 0.5011, 0.3339, 0.5602], ["Ga", 0.6664, 0.6666, 0.5606], ["Ga", 0.8326, 0.9992, 0.5602], ["Ga", 0.667, 0.1671, 0.5598], ["Ga", 0.8334, 0.5001, 0.5608], ["Ga", 0.0007, 0.8335, 0.5606], ["Ga", 0.9991, 0.3327, 0.5602], ["N", 0.0, 0.5, 0.5461], ["N", 0.1667, 0.8333, 0.5461], ["N", 0.0, 0.0, 0.5461], ["N", 0.1667, 0.3333, 0.5461], ["N", 0.3333, 0.6667, 0.5461], ["N", 0.3333, 0.1667, 0.5461], ["N", 0.5, 0.5, 0.5461], ["N", 0.6667, 0.8333, 0.5461], ["N", 0.5, 0.0, 0.5461], ["N", 0.6667, 0.3333, 0.5461], ["N", 0.8333, 0.6667, 0.5461], ["N", 0.8333, 0.1667, 0.5461], ["Ga", 0.0, 0.5, 0.503], ["Ga", 0.1667, 0.8333, 0.503], ["Ga", 0.0, 0.0, 0.503], ["Ga", 0.1667, 0.3333, 0.503], ["Ga", 0.3333, 0.6667, 0.503], ["Ga", 0.3333, 0.1667, 0.503], ["Ga", 0.5, 0.5, 0.503], ["Ga", 0.6667, 0.8333, 0.503], ["Ga", 0.5, 0.0, 0.503], ["Ga", 0.6667, 0.3333, 0.503], ["Ga", 0.8333, 0.6667, 0.503], ["Ga", 0.8333, 0.1667, 0.503], ["N", 0.1667, 0.6667, 0.4889], ["N", 0.3333, 1.0, 0.4889], ["N", 0.1667, 0.1667, 0.4889], ["N", 0.3333, 0.5, 0.4889], ["N", 0.5, 0.8333, 0.4889], ["N", 0.5, 0.3333, 0.4889], ["N", 0.6667, 0.6667, 0.4889], ["N", 0.8333, 1.0, 0.4889], ["N", 0.6667, 0.1667, 0.4889], ["N", 0.8333, 0.5, 0.4889], ["N", 0.0, 0.8333, 0.4889], ["N", 1.0, 0.3333, 0.4889], ["Ga", 0.1667, 0.6667, 0.4459], ["Ga", 0.3333, 1.0, 0.4459], ["Ga", 0.1667, 0.1667, 0.4459], ["Ga", 0.3333, 0.5, 0.4459], ["Ga", 0.5, 0.8333, 0.4459], ["Ga", 0.5, 0.3333, 0.4459], ["Ga", 0.6667, 0.6667, 0.4459], ["Ga", 0.8333, 1.0, 0.4459], ["Ga", 0.6667, 0.1667, 0.4459], ["Ga", 0.8333, 0.5, 0.4459], ["Ga", 0.0, 0.8333, 0.4459], ["Ga", 1.0, 0.3333, 0.4459], ["N", 0.0, 0.5, 0.4318], ["N", 0.1667, 0.8333, 0.4318], ["N", 0.0, 0.0, 0.4318], ["N", 0.1667, 0.3333, 0.4318], ["N", 0.3333, 0.6667, 0.4318], ["N", 0.3333, 0.1667, 0.4318], ["N", 0.5, 0.5, 0.4318], ["N", 0.6667, 0.8333, 0.4318], ["N", 0.5, 0.0, 0.4318], ["N", 0.6667, 0.3333, 0.4318], ["N", 0.8333, 0.6667, 0.4318], ["N", 0.8333, 0.1667, 0.4318], ["Ga", 0.0, 0.5, 0.3887], ["Ga", 0.1667, 0.8333, 0.3887], ["Ga", 0.0, 0.0, 0.3887], ["Ga", 0.1667, 0.3333, 0.3887], ["Ga", 0.3333, 0.6667, 0.3887], ["Ga", 0.3333, 0.1667, 0.3887], ["Ga", 0.5, 0.5, 0.3887], ["Ga", 0.6667, 0.8333, 0.3887], ["Ga", 0.5, 0.0, 0.3887], ["Ga", 0.6667, 0.3333, 0.3887], ["Ga", 0.8333, 0.6667, 0.3887], ["Ga", 0.8333, 0.1667, 0.3887], ["N", 0.1667, 0.6667, 0.3747], ["N", 0.3333, 1.0, 0.3747], ["N", 0.1667, 0.1667, 0.3747], ["N", 0.3333, 0.5, 0.3747], ["N", 0.5, 0.8333, 0.3747], ["N", 0.5, 0.3333, 0.3747], ["N", 0.6667, 0.6667, 0.3747], ["N", 0.8333, 1.0, 0.3747], ["N", 0.6667, 0.1667, 0.3747], ["N", 0.8333, 0.5, 0.3747], ["N", 0.0, 0.8333, 0.3747], ["N", 1.0, 0.3333, 0.3747], ["H", 0.3333, 1.0, 0.3522], ["H", 0.1667, 0.1667, 0.3522], ["H", 0.3333, 0.5, 0.3522], ["H", 0.5, 0.8333, 0.3522], ["H", 0.6667, 0.6667, 0.3522], ["H", 0.6667, 0.1667, 0.3522], ["H", 0.8333, 0.5, 0.3522], ["H", 0.0, 0.8333, 0.3522], ["H", 1.0, 0.3333, 0.3522], ["Ga", 0.0053, 0.5073, 0.9989], ["Ga", 0.1666, 0.8381, 0.9989], ["Ga", 0.0017, 0.0035, 0.0012], ["Ga", 0.1683, 0.338, 0.0004], ["Ga", 0.3374, 0.6698, 0.0029], ["Ga", 0.3361, 0.1719, 0.0013], ["Ga", 0.4997, 0.5013, 0.002], ["Ga", 0.6675, 0.8392, 0.0003], ["Ga", 0.5006, 0.0034, 0.999], ["Ga", 0.6643, 0.3344, 0.9963], ["Ga", 0.828, 0.6693, 0.9993], ["Ga", 0.8368, 0.1745, 0.9974], ["N", 0.1692, 0.6712, 0.0141], ["N", 0.3355, 0.0045, 0.0142], ["N", 0.1691, 0.1721, 0.0146], ["N", 0.3348, 0.5025, 0.0155], ["N", 0.5007, 0.8388, 0.0149], ["N", 0.5031, 0.3365, 0.0145], ["N", 0.6649, 0.6691, 0.0148], ["N", 0.8369, 0.0091, 0.0137], ["N", 0.6695, 0.1712, 0.0125], ["N", 0.8342, 0.5027, 0.0118], ["N", 0.9965, 0.8328, 0.014], ["N", 0.0008, 0.339, 0.0132], ["Ga", 0.1664, 0.6673, 0.057], ["Ga", 0.334, 0.0002, 0.0568], ["Ga", 0.1672, 0.1675, 0.0573], ["Ga", 0.3334, 0.4999, 0.0579], ["Ga", 0.5005, 0.8348, 0.0574], ["Ga", 0.501, 0.3334, 0.0572], ["Ga", 0.6669, 0.6672, 0.0573], ["Ga", 0.834, 0.002, 0.0567], ["Ga", 0.6674, 0.1676, 0.0559], ["Ga", 0.833, 0.4999, 0.0558], ["Ga", 0.9993, 0.8327, 0.0568], ["Ga", 0.9994, 0.3337, 0.0565], ["N", 0.0, 0.5, 0.0712], ["N", 0.1667, 0.8333, 0.0712], ["N", 0.0, 0.0, 0.0712], ["N", 0.1667, 0.3333, 0.0712], ["N", 0.3333, 0.6667, 0.0712], ["N", 0.3333, 0.1667, 0.0712], ["N", 0.5, 0.5, 0.0712], ["N", 0.6667, 0.8333, 0.0712], ["N", 0.5, 0.0, 0.0712], ["N", 0.6667, 0.3333, 0.0712], ["N", 0.8333, 0.6667, 0.0712], ["N", 0.8333, 0.1667, 0.0712], ["Ga", 0.0, 0.5, 0.1143], ["Ga", 0.1667, 0.8333, 0.1143], ["Ga", 0.0, 0.0, 0.1143], ["Ga", 0.1667, 0.3333, 0.1143], ["Ga", 0.3333, 0.6667, 0.1143], ["Ga", 0.3333, 0.1667, 0.1143], ["Ga", 0.5, 0.5, 0.1143], ["Ga", 0.6667, 0.8333, 0.1143], ["Ga", 0.5, 0.0, 0.1143], ["Ga", 0.6667, 0.3333, 0.1143], ["Ga", 0.8333, 0.6667, 0.1143], ["Ga", 0.8333, 0.1667, 0.1143], ["N", 0.1667, 0.6667, 0.1284], ["N", 0.3333, 1.0, 0.1284], ["N", 0.1667, 0.1667, 0.1284], ["N", 0.3333, 0.5, 0.1284], ["N", 0.5, 0.8333, 0.1284], ["N", 0.5, 0.3333, 0.1284], ["N", 0.6667, 0.6667, 0.1284], ["N", 0.8333, 1.0, 0.1284], ["N", 0.6667, 0.1667, 0.1284], ["N", 0.8333, 0.5, 0.1284], ["N", 0.0, 0.8333, 0.1284], ["N", 1.0, 0.3333, 0.1284], ["Ga", 0.1667, 0.6667, 0.1714], ["Ga", 0.3333, 1.0, 0.1714], ["Ga", 0.1667, 0.1667, 0.1714], ["Ga", 0.3333, 0.5, 0.1714], ["Ga", 0.5, 0.8333, 0.1714], ["Ga", 0.5, 0.3333, 0.1714], ["Ga", 0.6667, 0.6667, 0.1714], ["Ga", 0.8333, 1.0, 0.1714], ["Ga", 0.6667, 0.1667, 0.1714], ["Ga", 0.8333, 0.5, 0.1714], ["Ga", 0.0, 0.8333, 0.1714], ["Ga", 1.0, 0.3333, 0.1714], ["N", 0.0, 0.5, 0.1855], ["N", 0.1667, 0.8333, 0.1855], ["N", 0.0, 0.0, 0.1855], ["N", 0.1667, 0.3333, 0.1855], ["N", 0.3333, 0.6667, 0.1855], ["N", 0.3333, 0.1667, 0.1855], ["N", 0.5, 0.5, 0.1855], ["N", 0.6667, 0.8333, 0.1855], ["N", 0.5, 0.0, 0.1855], ["N", 0.6667, 0.3333, 0.1855], ["N", 0.8333, 0.6667, 0.1855], ["N", 0.8333, 0.1667, 0.1855], ["Ga", 0.0, 0.5, 0.2286], ["Ga", 0.1667, 0.8333, 0.2286], ["Ga", 0.0, 0.0, 0.2286], ["Ga", 0.1667, 0.3333, 0.2286], ["Ga", 0.3333, 0.6667, 0.2286], ["Ga", 0.3333, 0.1667, 0.2286], ["Ga", 0.5, 0.5, 0.2286], ["Ga", 0.6667, 0.8333, 0.2286], ["Ga", 0.5, 0.0, 0.2286], ["Ga", 0.6667, 0.3333, 0.2286], ["Ga", 0.8333, 0.6667, 0.2286], ["Ga", 0.8333, 0.1667, 0.2286], ["N", 0.1667, 0.6667, 0.2426], ["N", 0.3333, 1.0, 0.2426], ["N", 0.1667, 0.1667, 0.2426], ["N", 0.3333, 0.5, 0.2426], ["N", 0.5, 0.8333, 0.2426], ["N", 0.5, 0.3333, 0.2426], ["N", 0.6667, 0.6667, 0.2426], ["N", 0.8333, 1.0, 0.2426], ["N", 0.6667, 0.1667, 0.2426], ["N", 0.8333, 0.5, 0.2426], ["N", 0.0, 0.8333, 0.2426], ["N", 1.0, 0.3333, 0.2426], ["H", 0.3333, 1.0, 0.2651], ["H", 0.1667, 0.1667, 0.2651], ["H", 0.3333, 0.5, 0.2651], ["H", 0.5, 0.8333, 0.2651], ["H", 0.6667, 0.6667, 0.2651], ["H", 0.6667, 0.1667, 0.2651], ["H", 0.8333, 0.5, 0.2651], ["H", 0.0, 0.8333, 0.2651], ["H", 1.0, 0.3333, 0.2651], ["Sc", 0.8084, 0.3132, 0.6952], ["O", 0.8652, 0.181, 0.7547], ["O", 0.791, 0.6426, 0.7467], ["O", 0.671, 0.8381, 0.6602], ["O", 0.7437, 0.9684, 0.8088], ["O", 0.9884, 0.3065, 0.6987], ["Al", 0.4915, 0.7696, 0.7662], ["Al", 0.5663, 0.6674, 0.8768], ["O", 0.6443, 0.7418, 0.7715], ["Al", 0.7064, 0.1943, 0.7631], ["O", 0.0227, 0.4523, 0.8959], ["O", 0.0238, 0.0119, 0.961], ["O", 0.5022, 0.9976, 0.6552], ["O", 0.8695, 0.5291, 0.7007], ["Sc", 0.0414, 0.3256, 0.9266], ["Al", 0.6567, 0.0244, 0.8756], ["O", 0.0109, 0.5009, 0.6585], ["O", 0.1602, 0.2435, 0.7566], ["O", 0.1408, 0.8046, 0.8098], ["O", 0.5416, 0.0858, 0.8931], ["Al", 0.1931, 0.8252, 0.7723], ["O", 0.12, 0.6858, 0.8639], ["Al", 0.3401, 0.5647, 0.8236], ["Al", 0.1842, 0.6328, 0.7421], ["Sc", 0.5079, 0.8419, 0.9333], ["O", 0.8634, 0.7774, 0.8144], ["Al", 0.095, 0.0828, 0.886], ["O", 0.3266, 0.4038, 0.8081], ["N", 0.464, 0.3635, 0.9033], ["O", 0.187, 0.6272, 0.7029], ["O", 0.5009, 0.2834, 0.7017], ["N", 0.8429, 0.6847, 0.6595], ["O", 0.749, 0.2348, 0.8015], ["Sc", 0.8395, 0.5184, 0.9373], ["O", 0.1846, 0.1303, 0.703], ["O", 0.5156, 0.1214, 0.7533], ["Al", 0.3066, 0.7917, 0.6813], ["O", 0.5376, 0.9983, 0.8409], ["N", 0.2925, 0.7512, 0.9107], ["Al", 0.7721, 0.6092, 0.8285], ["Al", 0.1777, 0.0118, 0.9477], ["N", 0.1767, 0.8488, 0.9578], ["Al", 0.6139, 0.4077, 0.8789], ["N", 0.6705, 0.8419, 0.9601], ["O", 0.1575, 0.467, 0.7554], ["O", 0.6133, 0.8393, 0.864], ["Al", 0.6104, 0.6033, 0.7467], ["O", 0.2491, 0.4422, 0.9099], ["Al", 0.4796, 0.329, 0.942], ["O", 0.6894, 0.0019, 0.9134], ["O", 0.7646, 0.4195, 0.8982], ["Al", 0.9876, 0.6493, 0.6739], ["O", 0.3239, 0.6512, 0.6585], ["Al", 0.1409, 0.4596, 0.6819], ["N", 0.7423, 0.348, 0.7406], ["Al", 0.5478, 0.2917, 0.7396], ["O", 0.1586, 0.7889, 0.6599], ["Al", 0.864, 0.5343, 0.7416], ["N", 0.6483, 0.3333, 0.9542], ["Al", 0.9655, 0.1532, 0.6773], ["O", 0.1789, 0.5546, 0.824], ["Sc", 0.6491, 0.1603, 0.932], ["O", 0.975, 0.0089, 0.6578], ["Al", 0.643, 0.9805, 0.6772], ["Sc", 0.2251, 0.5883, 0.8813], ["O", 0.8134, 0.8254, 0.9128], ["O", 0.3343, 0.661, 0.9608], ["O", 0.1958, 0.237, 0.8625], ["O", 0.3269, 0.9517, 0.7034], ["Al", 0.1402, 0.9445, 0.8323], ["O", 0.6255, 0.1124, 0.7004], ["Al", 0.9543, 0.8015, 0.7444], ["Al", 0.3353, 0.3879, 0.883], ["O", 0.0071, 0.1443, 0.9084], ["O", 0.4596, 0.7308, 0.8065], ["O", 0.6225, 0.9511, 0.7496], ["Al", 0.4808, 0.4038, 0.7943], ["Sc", 0.19, 0.8501, 0.8928], ["O", 0.9937, 0.8433, 0.7051], ["Al", 0.4703, 0.0999, 0.8581], ["N", 0.0415, 0.6724, 0.7529], ["O", 0.1619, 0.9535, 0.7514], ["Al", 0.0388, 0.2945, 0.7687], ["N", 0.5671, 0.2819, 0.8484], ["Al", 0.3021, 0.4236, 0.7431], ["O", 0.7805, 0.6418, 0.9581], ["Al", 0.5077, 0.1529, 0.6757], ["Sc", 0.6708, 0.5093, 0.6804], ["Al", 0.8349, 0.1529, 0.8211], ["O", 0.3329, 0.1741, 0.9597], ["O", 0.9549, 0.6789, 0.9017], ["O", 0.8277, 0.9952, 0.7021], ["Al", 0.1733, 0.2396, 0.8229], ["O", 0.632, 0.6343, 0.7064], ["Sc", 0.4652, 0.6424, 0.6919], ["Al", 0.71, 0.357, 0.822], ["N", 0.7025, 0.6168, 0.8669], ["Al", 0.8692, 0.7618, 0.884], ["O", 0.1801, 0.0237, 0.9097], ["O", 0.8546, 0.193, 0.9548], ["O", 0.0155, 0.9159, 0.8647], ["Al", 0.1084, 0.07, 0.77], ["N", 0.6586, 0.4734, 0.8022], ["O", 0.4723, 0.4772, 0.9607], ["O", 0.4938, 0.4861, 0.6589], ["Al", 0.3454, 0.5121, 0.9434], ["O", 0.4811, 0.8395, 0.6988], ["N", 0.4695, 0.4042, 0.7533], ["Al", 0.8073, 0.0061, 0.7412], ["O", 0.4337, 0.6179, 0.7413], ["N", 0.1624, 0.084, 0.8078], ["O", 0.5196, 0.0034, 0.9583], ["Al", 0.8569, 0.853, 0.6785], ["Al", 0.1951, 0.7007, 0.9461], ["O", 0.2843, 0.9882, 0.857], ["O", 0.0169, 0.2439, 0.8074], ["O", 0.8088, 0.1375, 0.6582], ["Al", 0.5774, 0.8756, 0.8282], ["Al", 0.1788, 0.9751, 0.7105], ["O", 0.5274, 0.66, 0.9169], ["Sc", 0.3218, 0.2868, 0.6816], ["O", 0.1374, 0.3078, 0.6578], ["N", 0.9187, 0.9448, 0.76], ["N", 0.3379, 0.8038, 0.7564], ["Al", 0.6845, 0.7106, 0.9393], ["O", 0.8122, 0.1442, 0.8581], ["O", 0.2885, 0.4412, 0.7025], ["N", 0.39, 0.5521, 0.8612], ["O", 0.1831, 0.3752, 0.9608], ["Al", 0.4704, 0.961, 0.7311], ["Sc", 0.8511, 0.003, 0.9366], ["O", 0.0261, 0.5398, 0.9567], ["O", 0.3679, 0.1607, 0.6554], ["Al", 0.0738, 0.6312, 0.8271], ["Al", 0.7994, 0.855, 0.7918], ["O", 0.6681, 0.3183, 0.6593], ["Al", 0.9309, 0.5282, 0.8779], ["N", 0.883, 0.519, 0.8371]]}, "definitions": "The barrier for holes is the channel's valence edge less the insulator's, and that for electrons is the insulator's conduction edge less the channel's. By our own rule, the glass's valence edge passes over one filled level for every 20 anions, which in oxides usually puts it 0.2 to 0.7 eV under the highest, and with nitrogen can put it further. Its conduction edge passes over up to as many empty levels that are spread over fewer than ten atoms.", "run_times": ["r²SCAN and HSE06 on the channel's crystal (4 atoms): 11 s on 16 vCPUs (Intel Xeon).", "melt, quench and vibrations of the glass with PET-MAD, 6 runs (130 atoms): 1,307 to 3,997 s each on 4 vCPUs (AMD EPYC, Intel Xeon).", "r²SCAN relaxation of the glass in the DFT code, 6 runs (130 atoms): 165 to 505 s each on 16 vCPUs (Intel Xeon).", "levels of the glass in the DFT code, once with HSE06 and twice with dielectric-dependent PBE0, 6 runs (130 atoms): 205 to 364 s each on 16 vCPUs (AMD EPYC, Intel Xeon).", "melt and quench of the insulator on the channel with PET-MAD, 10 runs (306 atoms): 1,041 to 4,025 s each on 16 vCPUs (AMD EPYC, Intel Xeon).", "r²SCAN relaxation of the stack in the DFT code, 10 runs (396 atoms): 287 to 646 s each on 16 vCPUs (AMD EPYC, Intel Xeon)."]}